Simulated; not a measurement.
{"material": "amorphous SiO₂/largely crystalline HfO₂ with an oxide layer of 75% Pa and 25% Ga", "family": "dipole layers between amorphous silica and largely crystalline hafnia", "design": {"dopant": "Pa", "codopant": "Ga", "share": 25}, "added_cations_1e14_per_cm2": {"Ga": 1.81, "Pa": 5.44}, "method": "Learned potentials made this structure. NEP89 quenched the two films, and PET-MAD relaxed them, and then, with every mass set to 25 u, melted the middle of the stack at 5000 K, held it at 3200 K for 4.5 ps, cooled it to 1400 K in 9 ps and then to 100 K, and relaxed it. r²SCAN at 500 eV (PAW, Γ point, dipole correction) then relaxed it for up to 12 steps, towards 0.12 eV/Å. Atoms tagged 0 stayed where the potentials put them, and those tagged 2 moved as one body. The undoped stacks' and crystalline oxides' values were calculated beforehand in the DFT code, with the same PAW files. A threshold shift is the vacuum step of a blank, which is the same stack with a layer of HfO₂, less this stack's.", "check_against_measurements": "This method missed its check: for six elements, differences between mean shifts were 0.32 V off, where 0.25 was allowed and predicting no change gives 0.44. That supports a large change's direction, and not its size. The other quantities are unchecked. No measured shift was compared for Ga. No measured shift was compared for Pa.", "limits": "There is no silicon channel, gate metal or fixed charge, and the layer was put at the interface by hand. The potentials have no explicit long-range electrostatics. PET-MAD's energies favour large dipoles more than r²SCAN's do, so it probably exaggerates differences between layers. The slab's free faces can set its gap. The melt's height is fixed by an assumed volume for each oxide, which the added thickness mostly repeats.", "note": "This is one small glass. Its step scatters from glass to glass by 0.6 to 1.2 V, depending on the layer, so only the mean of many is a prediction. A state's shares are as the DFT code divides it among the atoms, and another division would give other shares.", "zero_of_the_shifts": "The blank only adds HfO₂ to HfO₂, which should shift nothing, yet its vacuum step lies 0.26 ± 0.05 V from that of the stack with no layer, for an unknown cause. So the zero of these shifts is unsure by about that much, and those from the blank were mostly more negative than the measured ones. This layer's mean shift is negative from the blank and positive from the stack with no layer, so the calculation doesn't show which way it moves a threshold.", "threshold_shift_of_all_cells_V": {"mean": -0.136, "standard_error": 0.065, "cells": 128, "mean_from_the_stack_with_no_layer": 0.129}, "r2SCAN": {"vacuum_step_hafnia_less_silica_eV": -2.232, "slab_gap_eV": 3.052, "highest_filled_state_shares": {"Si": 0.03, "O": 0.95, "Hf": 0.0, "Pa": 0.0, "Ga": 0.01}, "lowest_empty_state_shares": {"Si": 0.0, "O": 0.09, "Hf": 0.0, "Pa": 0.91, "Ga": 0.0}, "threshold_shift_V": 0.839, "largest_force_left_eV_per_angstrom": 0.076, "dopants": {"Ga": {"effective_coordination_number": 3.88, "oxygen_bond_angstrom": 1.839, "share_of_its_oxygens_on_Si": 0.62, "share_of_its_oxygens_on_Hf": 0.5}, "Pa": {"effective_coordination_number": 5.37, "oxygen_bond_angstrom": 2.168, "share_of_its_oxygens_on_Si": 0.25, "share_of_its_oxygens_on_Hf": 0.61}}, "Si_O_Si_bridges": 41, "oxygens_on_one_Si": 14, "O_O_bonds": 0}, "structure_from_the_learned_potentials": {"cell_angstrom": [10.5, 10.5, 29.0], "elements": "Si O O O O O O O O O Si Si O Si O O O O O Si O O Si Si Si O O Si O O O O O Si Si Si Si O O O Si O Si O O Si O Si O O O O O O O Si Si O O Si O Si Si O O Si O O O O O Si Hf Hf O Hf Hf O O O Hf O Hf O O O O O O O O O O O Hf Hf O O O O O O O O O O O Hf O O O Hf O Hf Hf O Hf O O Hf O Hf Hf O O Hf O O Hf O O Hf Hf O Hf O O O Hf O Hf O O Hf O O Pa O Pa O O O O O Pa O Ga O O O O O O Ga Pa O O Pa O Pa", "tags": "01001000000011111010000110011010001111010101011010101011001001100001111011121212221222222221112211222112122112121211121212221112211121211112122111111111111111111111111111", "positions_angstrom": [[1.001, 0.464, 6.013], [0.542, 9.108, 9.798], [0.733, 9.462, 5.386], [10.414, 1.648, 5.672], [9.204, 1.374, 12.449], [9.079, 9.995, 8.35], [3.467, 5.588, 7.225], [7.79, 6.24, 5.025], [2.524, 7.428, 5.4], [0.857, 7.606, 7.338], [3.625, 1.691, 6.477], [9.263, 5.832, 5.608], [6.785, 7.527, 14.667], [4.844, 9.869, 13.082], [7.051, 5.035, 13.621], [9.296, 5.184, 11.653], [1.667, 7.351, 11.467], [1.061, 4.887, 7.575], [0.574, 3.477, 11.084], [0.24, 6.236, 7.968], [2.949, 3.075, 6.963], [9.174, 3.035, 7.705], [0.988, 7.881, 5.735], [8.766, 5.797, 10.246], [2.157, 3.585, 10.887], [4.939, 6.402, 5.077], [7.831, 2.153, 5.647], [1.732, 9.817, 13.805], [10.201, 6.305, 9.53], [4.55, 7.909, 7.157], [5.042, 1.876, 9.877], [6.599, 3.22, 7.705], [0.977, 0.293, 7.619], [2.572, 4.368, 7.838], [5.737, 4.072, 13.512], [0.068, 10.406, 8.916], [0.669, 8.614, 11.323], [7.203, 9.222, 10.234], [10.41, 6.859, 5.015], [5.432, 8.623, 12.078], [3.802, 6.824, 6.192], [8.093, 2.508, 10.01], [9.294, 2.764, 6.081], [7.942, 4.915, 9.209], [5.089, 1.95, 5.809], [5.656, 8.687, 10.446], [2.693, 4.077, 9.424], [7.906, 3.385, 8.682], [0.16, 1.146, 9.869], [3.947, 0.714, 7.71], [5.018, 0.757, 12.276], [9.305, 6.053, 7.232], [0.336, 3.807, 16.112], [6.349, 5.993, 7.187], [2.427, 4.855, 11.948], [4.695, 2.097, 11.44], [7.565, 9.588, 8.681], [6.233, 4.165, 5.25], [9.864, 7.827, 12.014], [6.339, 5.727, 5.58], [6.504, 0.295, 8.455], [4.992, 0.562, 8.938], [2.878, 4.744, 13.559], [2.498, 0.951, 5.565], [7.126, 8.416, 7.662], [6.422, 2.822, 6.118], [9.533, 4.225, 5.355], [1.763, 5.843, 14.066], [5.511, 7.364, 9.491], [5.505, 3.36, 12.051], [4.587, 9.77, 9.851], [5.906, 7.376, 7.892], [1.849, 2.961, 19.837], [8.958, 3.202, 19.849], [8.529, 1.709, 18.671], [8.784, 7.098, 23.556], [5.433, 8.361, 19.685], [1.78, 8.352, 21.972], [3.738, 1.211, 16.432], [1.784, 0.377, 22.166], [3.533, 9.764, 22.455], [5.283, 8.352, 21.974], [5.107, 2.983, 19.875], [0.036, 5.948, 23.98], [3.533, 3.141, 23.927], [8.783, 5.625, 22.17], [0.033, 8.388, 23.928], [5.281, 3.101, 21.97], [7.029, 3.14, 23.926], [7.032, 8.39, 23.931], [3.534, 0.701, 23.98], [8.98, 4.733, 18.458], [1.785, 9.706, 18.297], [3.482, 1.641, 19.972], [3.533, 4.513, 22.455], [0.033, 9.763, 22.458], [10.354, 7.222, 19.71], [5.15, 9.447, 18.03], [0.034, 3.14, 23.925], [7.032, 0.701, 23.985], [1.784, 3.103, 21.97], [8.8, 9.274, 18.016], [7.289, 7.008, 19.66], [3.534, 5.95, 23.983], [2.233, 6.726, 19.004], [8.782, 8.352, 21.974], [5.285, 0.376, 22.166], [5.326, 2.785, 16.575], [1.253, 0.749, 14.421], [5.282, 5.627, 22.167], [3.109, 6.675, 16.361], [7.033, 9.763, 22.46], [5.199, 4.232, 18.256], [1.785, 7.097, 23.554], [3.515, 5.554, 17.842], [5.709, 9.886, 14.428], [6.907, 5.463, 18.349], [8.782, 0.376, 22.171], [10.238, 1.128, 16.392], [5.284, 1.848, 23.554], [1.763, 1.739, 18.096], [8.783, 1.848, 23.555], [5.282, 7.098, 23.556], [7.031, 5.951, 23.98], [0.112, 1.9, 20.061], [3.676, 0.377, 18.308], [7.005, 9.518, 20.346], [0.034, 0.7, 23.981], [1.784, 1.85, 23.554], [10.452, 9.649, 20.321], [0.169, 4.381, 20.336], [0.336, 5.684, 18.53], [7.032, 4.514, 22.455], [5.099, 6.675, 18.596], [0.034, 4.513, 22.455], [9.578, 6.159, 14.046], [7.004, 4.014, 20.193], [2.44, 3.292, 14.064], [8.69, 8.399, 19.829], [1.786, 5.628, 22.164], [0.509, 6.006, 12.369], [3.529, 8.391, 23.926], [8.782, 3.102, 21.972], [1.67, 8.42, 19.817], [5.723, 2.915, 14.629], [5.399, 1.67, 18.356], [8.748, 4.784, 15.675], [0.198, 6.443, 16.712], [1.888, 2.494, 15.983], [3.315, 9.656, 13.494], [3.086, 2.384, 11.422], [3.553, 4.225, 20.335], [7.67, 6.817, 10.905], [4.434, 5.076, 13.716], [10.225, 0.477, 18.37], [0.996, 9.822, 12.338], [1.529, 7.04, 15.568], [7.138, 3.861, 16.781], [8.627, 9.363, 14.401], [8.888, 3.046, 14.577], [1.214, 8.611, 14.738], [7.738, 6.394, 16.796], [7.516, 0.647, 15.993], [9.675, 2.236, 10.88], [7.051, 9.24, 15.939], [1.843, 4.325, 18.301], [3.646, 3.884, 16.434], [9.284, 0.957, 14.396], [3.59, 9.253, 20.228], [7.884, 7.115, 13.0]]}, "structure_after_r2SCAN": {"cell_angstrom": [10.5, 10.5, 29.0], "elements": "Si O O O O O O O O O Si Si O Si O O O O O Si O O Si Si Si O O Si O O O O O Si Si Si Si O O O Si O Si O O Si O Si O O O O O O O Si Si O O Si O Si Si O O Si O O O O O Si Hf Hf O Hf Hf O O O Hf O Hf O O O O O O O O O O O Hf Hf O O O O O O O O O O O Hf O O O Hf O Hf Hf O Hf O O Hf O Hf Hf O O Hf O O Hf O O Hf Hf O Hf O O O Hf O Hf O O Hf O O Pa O Pa O O O O O Pa O Ga O O O O O O Ga Pa O O Pa O Pa", "tags": "01001000000011111010000110011010001111010101011010101011001001100001111011121212221222222221112211222112122112121211121212221112211121211112122111111111111111111111111111", "positions_angstrom": [[1.001, 0.464, 6.013], [0.543, 9.214, 9.894], [0.733, 9.462, 5.386], [10.414, 1.648, 5.672], [9.406, 1.384, 12.439], [9.079, 9.995, 8.35], [3.467, 5.588, 7.225], [7.79, 6.24, 5.025], [2.524, 7.428, 5.4], [0.857, 7.606, 7.338], [3.625, 1.691, 6.477], [9.263, 5.832, 5.608], [7.213, 7.597, 14.739], [5.035, 9.794, 13.05], [7.112, 5.108, 13.222], [9.299, 5.211, 11.607], [1.738, 7.301, 11.372], [1.061, 4.887, 7.575], [0.642, 3.608, 11.16], [0.24, 6.236, 7.968], [2.949, 3.075, 6.963], [9.174, 3.035, 7.705], [0.988, 7.881, 5.735], [8.78, 5.818, 10.189], [2.236, 3.556, 10.879], [4.939, 6.402, 5.077], [7.831, 2.153, 5.647], [2.026, 9.742, 13.863], [10.24, 6.303, 9.53], [4.55, 7.909, 7.157], [5.016, 1.828, 9.865], [6.599, 3.22, 7.705], [0.977, 0.293, 7.619], [2.572, 4.368, 7.838], [5.878, 4.071, 13.356], [0.062, 10.456, 8.926], [0.757, 8.59, 11.362], [7.229, 9.238, 10.226], [10.41, 6.859, 5.015], [5.577, 8.559, 12.06], [3.802, 6.824, 6.192], [8.105, 2.546, 10.04], [9.294, 2.764, 6.081], [7.949, 4.924, 9.182], [5.089, 1.95, 5.809], [5.713, 8.644, 10.43], [2.718, 4.041, 9.414], [7.906, 3.385, 8.682], [0.178, 1.265, 9.804], [3.947, 0.714, 7.71], [5.048, 0.712, 12.282], [9.305, 6.053, 7.232], [0.897, 3.688, 16.303], [6.349, 5.993, 7.187], [2.618, 4.822, 11.899], [4.675, 2.021, 11.418], [7.565, 9.588, 8.681], [6.233, 4.165, 5.25], [9.971, 7.789, 12.038], [6.339, 5.727, 5.58], [6.504, 0.295, 8.455], [4.986, 0.517, 8.927], [3.079, 4.792, 13.498], [2.498, 0.951, 5.565], [7.126, 8.416, 7.662], [6.422, 2.822, 6.118], [9.533, 4.225, 5.355], [1.974, 5.91, 13.959], [5.548, 7.32, 9.494], [5.456, 3.319, 11.973], [4.619, 9.716, 9.852], [5.906, 7.376, 7.892], [2.544, 2.703, 19.728], [9.621, 2.991, 19.726], [9.16, 1.484, 18.627], [9.487, 6.847, 23.43], [6.126, 8.135, 19.562], [2.483, 8.102, 21.845], [4.364, 1.005, 16.326], [2.486, 0.127, 22.04], [4.236, 9.514, 22.329], [5.986, 8.102, 21.847], [5.788, 2.74, 19.748], [0.739, 5.698, 23.853], [4.236, 2.891, 23.8], [9.486, 5.375, 22.044], [0.736, 8.137, 23.802], [5.984, 2.851, 21.844], [7.732, 2.89, 23.8], [7.735, 8.14, 23.805], [4.237, 0.451, 23.854], [9.647, 4.567, 18.371], [2.482, 9.437, 18.178], [4.144, 1.394, 19.863], [4.236, 4.262, 22.329], [0.736, 9.512, 22.332], [11.048, 6.97, 19.604], [5.833, 9.226, 17.862], [0.737, 2.889, 23.798], [7.735, 0.45, 23.858], [2.486, 2.852, 21.844], [9.457, 9.14, 17.978], [7.927, 6.783, 19.592], [4.237, 5.7, 23.856], [2.914, 6.461, 18.876], [9.485, 8.102, 21.847], [5.988, 0.126, 22.04], [6.16, 2.527, 16.42], [1.751, 0.756, 14.396], [5.985, 5.376, 22.04], [3.597, 6.441, 16.214], [7.736, 9.513, 22.334], [5.856, 3.979, 18.13], [2.488, 6.847, 23.427], [4.192, 5.319, 17.657], [5.971, 9.861, 14.345], [7.526, 5.241, 18.27], [9.485, 0.126, 22.044], [10.728, 1.058, 16.362], [5.987, 1.598, 23.427], [2.419, 1.465, 17.987], [9.486, 1.598, 23.429], [5.986, 6.848, 23.43], [7.734, 5.701, 23.854], [0.78, 1.673, 19.917], [4.305, 0.176, 18.162], [7.691, 9.287, 20.223], [0.737, 0.45, 23.854], [2.487, 1.599, 23.427], [11.146, 9.411, 20.176], [0.881, 4.148, 20.203], [1.068, 5.418, 18.466], [7.735, 4.263, 22.329], [5.747, 6.459, 18.445], [0.737, 4.263, 22.328], [9.819, 6.028, 13.947], [7.676, 3.793, 20.081], [2.678, 3.361, 14.082], [9.372, 8.137, 19.715], [2.489, 5.377, 22.037], [0.637, 5.874, 12.232], [4.232, 8.141, 23.799], [9.485, 2.852, 21.845], [2.366, 8.17, 19.691], [6.166, 2.965, 14.469], [6.054, 1.423, 18.259], [9.571, 4.774, 15.805], [0.732, 6.304, 16.68], [2.545, 2.379, 15.96], [3.553, 9.413, 13.489], [3.056, 2.285, 11.42], [4.238, 3.974, 20.231], [7.756, 6.892, 10.838], [4.629, 5.101, 13.676], [10.885, 0.251, 18.266], [1.156, 9.705, 12.474], [2.02, 7.01, 15.533], [7.829, 3.712, 16.689], [8.983, 9.602, 14.572], [9.521, 3.141, 14.465], [1.562, 8.651, 14.957], [8.339, 6.236, 16.763], [7.61, 0.894, 15.883], [9.708, 2.308, 10.877], [7.334, 9.356, 15.868], [2.591, 4.052, 18.181], [4.3, 3.621, 16.309], [9.722, 1.093, 14.388], [4.292, 8.997, 20.105], [8.071, 6.946, 12.932]]}, "run_times": ["melt and quench of 2 cells with the learned potential PET-MAD, 64 runs (170 atoms): 2,707 to 6,638 s each on 4 vCPUs (AMD EPYC, Intel Xeon).", "r²SCAN relaxation, 128 runs (170 atoms): 291 to 1,567 s each on 16 vCPUs (AMD EPYC, Intel Xeon).", "HSE06 single point, 4 runs (170 atoms): 476 to 1,054 s each on 16 vCPUs (AMD EPYC, Intel Xeon)."]}